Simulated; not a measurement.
{"pair": "Si–Ta", "atomic_numbers": [14, 73], "series": ["Short-range repulsion between Si and another atom", "Short-range repulsion between Ta and another atom"], "about": "The energy of two neutral atoms as they're pushed together, over that of the separate atoms in the same method. It sets how an ion scatters and slows in plasma etching, sputtering and implantation. Each value is that of the lowest electronic state found with the nuclei at rest. A real collision can be too fast to stay in that state, and can eject electrons, and in a solid the neighbours change the last few eV.", "method": "All-electron calculations in PySCF, spin-unrestricted, with scalar relativity (spin-free X2C), Gaussian nuclei, density fitting and no spin–orbit coupling. The basis is Dyall's uncontracted all-electron triple-zeta one, to which we added even-tempered diffuse functions, and d and f functions in its gaps. It has no counterpoise correction. Of the functionals, r²SCAN is the main one, and only ωB97M-V has a term for dispersion.", "search": "At each distance r²SCAN searched the spins and the numbers of filled σ, π, δ and φ orbitals, in the like double-zeta basis, with real orbitals and the symmetry C2v. It moved one electron at a time, tried the neighbouring distances' configurations and orbitals, and tried opposite spins on the two atoms. The other methods ranked up to twelve of its configurations within 2 eV of its lowest, in that basis. Its own lowest few and each of theirs were then run in the triple-zeta basis, where each method gives its lowest. They all start from r²SCAN's orbitals, so they can miss a state that it puts higher or lacks, as where Hartree–Fock would part the two spins further, or slide into another of the same symmetry. No solution's stability was tested, so one may be a saddle point, and too high. For each free atom, up to eight within 2 eV were run in every method. A d-block atom was also run from every high-spin filling of its s and d orbitals, and of their hybrids. Under about 100 eV, Hartree–Fock then made a like search of its own for the pair, and gives the lower of its two results. MP2 and CCSD(T) weren't run on that search's states.", "correlated_methods": "CCSD(T) is unrestricted MP2 in the triple-zeta basis, plus the difference between CCSD(T) and MP2 in the double-zeta one, without its highest empty orbitals. For the pair it's the lowest over the configurations that are lowest in r²SCAN, ωB97M-V or MP2. A run with an amplitude over 0.6 has broken down, and isn't counted, for the pair or for an atom. CCSD(T) also needs the same Hartree–Fock determinant in both bases. So under 100 eV it isn't given where a jump in the difference between their MP2 correlation energies suggests otherwise, as at about 0.2% of points. MP2 and CCSD(T) correlate the outer 29 of the 87 electrons, and are given only at distances where a gap still lies between those and the rest. In MP2 tests of four heavy pairs that freeze shallow shells, that raised the repulsion by up to 4% at 20 to 110 eV, and by up to 16% at a few eV.", "formulas": "ZBL, Kr–C and Molière aren't calculations of this pair. They're the general screened Coulomb formulas that simulators of sputtering and implantation use, with the last two on Firsov's screening length, as in SDTrimSP's manual (Mutzke et al., report IPP 2019-02).", "numerical_checks": "A sample of 89 pairs was searched again, about twice as widely. Atoms with open d shells are the hardest to search, and there is one such atom in 39 of those pairs, and two in 14. Of the sample's 1845 distances, the second search was over 0.05 eV lower at 5 (at worst by 0.08 eV, for Mg–La at 2.2 Å, or 4% of its energy of 2.11 eV), and the first at 4 (at worst by 0.12 eV, for Br–Zr at 2 Å, or 7.1% of its energy of -1.67 eV). At 24 test geometries of 12 pairs, a much finer grid, exact integrals on the same density, and dropping fewer nearly dependent functions each moved r²SCAN's repulsion by at most 0.004 eV, and at most 0.7%.", "lab_check": "This sort of pair hasn't been checked against measurements, which we have only for pairs of noble gases. Pairs of noble gases missed our check against 26 curves of 14 pairs, which were fitted to the scattering of fast beams between 1954 and 1974, and mostly come from one review (Leonas, Sov. Phys. Usp. 15, 266 (1973)). At the middles of those curves, from 0.4 to 78 eV, r²SCAN's closest approach is off by a mean 5.4% (the mark was 5%, the signed mean is +3.7% and the worst 13%), CCSD(T)'s by 5.4% and the ZBL formula's by 9.7%. In its changes between pairs, of a mean 0.61 Å, r²SCAN is off by 21% (the mark was a third), with the right sign in 219 of the 222 over 0.1 Å.", "doubts": ["All the methods lack spin–orbit coupling, which is strong in Ta. In rough tests of six pairs with W, Pt, Pb or Bi (smeared r²SCAN without spin, in the double-zeta basis), it raised the repulsion by 8 to 48% at 2 to 5 eV, and moved it by up to 5% near 35 eV, and by at most 0.6% over 200 eV. So the last few eV are probably too low, and the free atom's spin needn't be the real one's.", "Some of these results are doubtful; see the notes after them."], "free_atoms_in_r²SCAN": {"Si": {"spin": 2, "highest_filled_level_eV": -4.9}, "Ta": {"spin": 3, "highest_filled_level_eV": -4.72}}, "energies_eV": [{"distance_Å": 0.25, "r²SCAN": 9582.3, "LDA": 9568.0, "PBE0": 9579.2, "ωB97M-V": 9582.9, "Hartree–Fock": 9583.3, "MP2": 9588.6, "CCSD(T)": 9587.9, "ZBL": 10366.1, "Kr–C": 9755.3, "Molière": 9855.8}, {"distance_Å": 0.3, "r²SCAN": 6079.2, "LDA": 6067.8, "PBE0": 6077.0, "ωB97M-V": 6079.9, "Hartree–Fock": 6080.1, "MP2": 6085.2, "CCSD(T)": 6084.6, "ZBL": 6695.7, "Kr–C": 6305.3, "Molière": 6624.8}, {"distance_Å": 0.35, "r²SCAN": 4060.3, "LDA": 4050.2, "PBE0": 4058.9, "ωB97M-V": 4061.4, "Hartree–Fock": 4063.4, "ZBL": 4516.2, "Kr–C": 4246.4, "Molière": 4657.9}, {"distance_Å": 0.4, "r²SCAN": 2822.8, "LDA": 2813.7, "PBE0": 2821.8, "ωB97M-V": 2824.2, "Hartree–Fock": 2827.2, "ZBL": 3150.9, "Kr–C": 2951.5, "Molière": 3379.1}, {"distance_Å": 0.45, "r²SCAN": 2011.3, "LDA": 2003.1, "PBE0": 2010.5, "ωB97M-V": 2012.6, "Hartree–Fock": 2016.0, "ZBL": 2258.9, "Kr–C": 2104.3, "Molière": 2506.9}, {"distance_Å": 0.5, "r²SCAN": 1452.8, "LDA": 1445.7, "PBE0": 1452.3, "ωB97M-V": 1454.1, "Hartree–Fock": 1457.4, "MP2": 1457.0, "CCSD(T)": 1457.7, "ZBL": 1655.6, "Kr–C": 1532.3, "Molière": 1890.8}, {"distance_Å": 0.6, "r²SCAN": 791.4, "LDA": 785.9, "PBE0": 791.2, "ωB97M-V": 792.5, "Hartree–Fock": 795.5, "MP2": 793.2, "CCSD(T)": 794.1, "ZBL": 936.9, "Kr–C": 854.8, "Molière": 1113.8}, {"distance_Å": 0.7, "r²SCAN": 464.6, "LDA": 460.0, "PBE0": 464.6, "ωB97M-V": 465.6, "Hartree–Fock": 469.1, "MP2": 465.5, "CCSD(T)": 466.6, "ZBL": 558.7, "Kr–C": 502.6, "Molière": 677.4}, {"distance_Å": 0.8, "r²SCAN": 289.6, "LDA": 285.5, "PBE0": 289.8, "ωB97M-V": 290.5, "Hartree–Fock": 295.0, "MP2": 290.5, "CCSD(T)": 291.6, "ZBL": 346.3, "Kr–C": 307.2, "Molière": 421.1}, {"distance_Å": 0.9, "r²SCAN": 184.3, "LDA": 180.8, "PBE0": 184.7, "ωB97M-V": 185.3, "Hartree–Fock": 190.1, "MP2": 185.1, "CCSD(T)": 186.4, "ZBL": 221.3, "Kr–C": 193.3, "Molière": 266.1}, {"distance_Å": 1.0, "r²SCAN": 117.0, "LDA": 114.2, "PBE0": 117.4, "ωB97M-V": 118.2, "Hartree–Fock": 122.2, "MP2": 117.6, "CCSD(T)": 118.9, "ZBL": 144.9, "Kr–C": 124.3, "Molière": 170.3}, {"distance_Å": 1.1, "r²SCAN": 73.71, "LDA": 71.38, "PBE0": 74.12, "ωB97M-V": 74.75, "Hartree–Fock": 78.31, "MP2": 74.1, "CCSD(T)": 75.28, "ZBL": 96.95, "Kr–C": 81.3, "Molière": 110.1}, {"distance_Å": 1.2, "r²SCAN": 46.57, "LDA": 44.62, "PBE0": 46.95, "ωB97M-V": 47.49, "Hartree–Fock": 50.72, "MP2": 46.83, "CCSD(T)": 47.93, "ZBL": 66.1, "Kr–C": 53.84, "Molière": 71.76}, {"distance_Å": 1.3, "r²SCAN": 29.55, "LDA": 27.88, "PBE0": 29.92, "ωB97M-V": 30.41, "Hartree–Fock": 33.42, "MP2": 29.76, "CCSD(T)": 30.78, "ZBL": 45.84, "Kr–C": 36.02, "Molière": 47.1}, {"distance_Å": 1.4, "r²SCAN": 18.68, "LDA": 17.13, "PBE0": 19.07, "ωB97M-V": 19.33, "Hartree–Fock": 22.04, "MP2": 18.95, "CCSD(T)": 19.7, "ZBL": 32.28, "Kr–C": 24.28, "Molière": 31.1}, {"distance_Å": 1.5, "r²SCAN": 10.97, "LDA": 9.724, "PBE0": 11.37, "ωB97M-V": 11.7, "Hartree–Fock": 14.23, "MP2": 11.33, "CCSD(T)": 12.02, "ZBL": 23.07, "Kr–C": 16.48, "Molière": 20.64}, {"distance_Å": 1.6, "r²SCAN": 5.802, "LDA": 4.519, "PBE0": 6.188, "ωB97M-V": 6.44, "Hartree–Fock": 9.005, "MP2": 6.094, "CCSD(T)": 6.655, "ZBL": 16.7, "Kr–C": 11.24, "Molière": 13.76}, {"distance_Å": 1.8, "r²SCAN": 0.011, "LDA": -1.319, "PBE0": 0.27, "ωB97M-V": 0.541, "Hartree–Fock": 3.072, "MP2": 0.159, "CCSD(T)": 0.53, "ZBL": 9.063, "Kr–C": 5.303, "Molière": 6.186}, {"distance_Å": 2.0, "r²SCAN": -2.392, "LDA": -3.765, "PBE0": -2.219, "ωB97M-V": -1.914, "Hartree–Fock": 0.419, "MP2": -2.434, "CCSD(T)": -2.172, "ZBL": 5.116, "Kr–C": 2.535, "Molière": 2.815}, {"distance_Å": 2.2, "r²SCAN": -3.177, "LDA": -4.403, "PBE0": -2.908, "ωB97M-V": -2.491, "Hartree–Fock": -0.741, "MP2": -2.801, "CCSD(T)": -2.854, "ZBL": 2.98, "Kr–C": 1.224, "Molière": 1.294}], "closest_approach": {"about": "The turning point of a head-on collision with that energy in the centre-of-mass frame, by interpolating each method's energies.", "values": [{"energy_eV": 1, "distance_Å": {"r²SCAN": 1.75, "LDA": 1.699, "PBE0": 1.763, "ωB97M-V": 1.776, "Hartree–Fock": 1.94, "MP2": 1.759, "CCSD(T)": 1.777, "ZBL": 2.632, "Kr–C": 2.256, "Molière": 2.267}, "formulas'_errors_in_%_of_r²SCAN's_distance": {"ZBL": 50.4, "Kr–C": 28.9, "Molière": 29.5}, "of_the_methods_but_Hartree–Fock": {"spread_in_%_of_r²SCAN's_distance": 4.4, "against_ZBL": "all stop the atoms closer together"}}, {"energy_eV": 3, "distance_Å": {"r²SCAN": 1.676, "LDA": 1.639, "PBE0": 1.687, "ωB97M-V": 1.695, "Hartree–Fock": 1.804, "MP2": 1.684, "CCSD(T)": 1.699, "ZBL": 2.197, "Kr–C": 1.954, "Molière": 1.984}, "formulas'_errors_in_%_of_r²SCAN's_distance": {"ZBL": 31.1, "Kr–C": 16.6, "Molière": 18.3}, "of_the_methods_but_Hartree–Fock": {"spread_in_%_of_r²SCAN's_distance": 3.6, "against_ZBL": "all stop the atoms closer together"}}, {"energy_eV": 10, "distance_Å": {"r²SCAN": 1.516, "LDA": 1.496, "PBE0": 1.523, "ωB97M-V": 1.528, "Hartree–Fock": 1.578, "MP2": 1.522, "CCSD(T)": 1.533, "ZBL": 1.767, "Kr–C": 1.631, "Molière": 1.679}, "formulas'_errors_in_%_of_r²SCAN's_distance": {"ZBL": 16.5, "Kr–C": 7.6, "Molière": 10.8}, "of_the_methods_but_Hartree–Fock": {"spread_in_%_of_r²SCAN's_distance": 2.5, "against_ZBL": "all stop the atoms closer together"}}, {"energy_eV": 30, "distance_Å": {"r²SCAN": 1.297, "LDA": 1.285, "PBE0": 1.299, "ωB97M-V": 1.303, "Hartree–Fock": 1.326, "MP2": 1.298, "CCSD(T)": 1.306, "ZBL": 1.421, "Kr–C": 1.346, "Molière": 1.409}, "formulas'_errors_in_%_of_r²SCAN's_distance": {"ZBL": 9.6, "Kr–C": 3.8, "Molière": 8.6}, "of_the_methods_but_Hartree–Fock": {"spread_in_%_of_r²SCAN's_distance": 1.6, "against_ZBL": "all stop the atoms closer together"}}, {"energy_eV": 100, "distance_Å": {"r²SCAN": 1.034, "LDA": 1.028, "PBE0": 1.035, "ωB97M-V": 1.037, "Hartree–Fock": 1.045, "MP2": 1.035, "CCSD(T)": 1.038, "ZBL": 1.092, "Kr–C": 1.051, "Molière": 1.122}, "formulas'_errors_in_%_of_r²SCAN's_distance": {"ZBL": 5.6, "Kr–C": 1.6, "Molière": 8.5}, "of_the_methods_but_Hartree–Fock": {"spread_in_%_of_r²SCAN's_distance": 0.9, "against_ZBL": "all stop the atoms closer together"}}, {"energy_eV": 300, "distance_Å": {"r²SCAN": 0.792, "LDA": 0.789, "PBE0": 0.792, "ωB97M-V": 0.793, "Hartree–Fock": 0.796, "MP2": 0.793, "CCSD(T)": 0.794, "ZBL": 0.831, "Kr–C": 0.805, "Molière": 0.874}, "formulas'_errors_in_%_of_r²SCAN's_distance": {"ZBL": 4.9, "Kr–C": 1.6, "Molière": 10.3}, "of_the_methods_but_Hartree–Fock": {"spread_in_%_of_r²SCAN's_distance": 0.6, "against_ZBL": "all stop the atoms closer together"}}, {"energy_eV": 1000, "distance_Å": {"r²SCAN": 0.56, "LDA": 0.559, "PBE0": 0.56, "ωB97M-V": 0.56, "Hartree–Fock": 0.561, "MP2": 0.561, "CCSD(T)": 0.561, "ZBL": 0.588, "Kr–C": 0.572, "Molière": 0.621}, "formulas'_errors_in_%_of_r²SCAN's_distance": {"ZBL": 5.0, "Kr–C": 2.2, "Molière": 10.9}, "of_the_methods_but_Hartree–Fock": {"spread_in_%_of_r²SCAN's_distance": 0.3, "against_ZBL": "all stop the atoms closer together"}}, {"energy_eV": 3000, "distance_Å": {"r²SCAN": 0.3913, "LDA": 0.3909, "PBE0": 0.3913, "ωB97M-V": 0.3914, "Hartree–Fock": 0.3915, "ZBL": 0.4071, "Kr–C": 0.3977, "Molière": 0.4195}, "formulas'_errors_in_%_of_r²SCAN's_distance": {"ZBL": 4.0, "Kr–C": 1.6, "Molière": 7.2}, "of_the_methods_but_Hartree–Fock": {"spread_in_%_of_r²SCAN's_distance": 0.1, "against_ZBL": "all stop the atoms closer together"}}]}, "momentum_transfer_cross_section": {"about": "The classical scattering integral of 1 − cos θ over the impact area, at that energy in the centre-of-mass frame, by our own quadrature. A calculated curve counts only where it's positive, so the pair's attraction is left out. The nuclear stopping is the energy that the moving atom loses to one at rest, integrated over the impact area, and so is that area times half its loss in a head-on collision. It's for the elements' mean masses, and leaves out electronic stopping.", "values": [{"energy_eV": 100, "area_Å²": {"r²SCAN": 3.91, "LDA": 3.86, "PBE0": 3.92, "ωB97M-V": 3.93, "Hartree–Fock": 4.0, "MP2": 3.92, "CCSD(T)": 3.95, "ZBL": 4.4, "Kr–C": 4.05, "Molière": 4.55}, "formulas'_errors_in_%_of_r²SCAN's_area": {"ZBL": 12.4, "Kr–C": 3.5, "Molière": 16.4}, "nuclear_stopping": {"Si on Ta": {"energy_in_the_laboratory_eV": 116, "eV_Å²": {"r²SCAN": 105.0, "ZBL": 118.0}}, "Ta on Si": {"energy_in_the_laboratory_eV": 744, "eV_Å²": {"r²SCAN": 677.0, "ZBL": 761.0}}}}, {"energy_eV": 300, "area_Å²": {"r²SCAN": 2.41, "LDA": 2.39, "PBE0": 2.41, "ωB97M-V": 2.41, "Hartree–Fock": 2.43, "MP2": 2.41, "CCSD(T)": 2.42, "ZBL": 2.62, "Kr–C": 2.45, "Molière": 2.86}, "formulas'_errors_in_%_of_r²SCAN's_area": {"ZBL": 8.9, "Kr–C": 2.0, "Molière": 18.8}, "nuclear_stopping": {"Si on Ta": {"energy_in_the_laboratory_eV": 347, "eV_Å²": {"r²SCAN": 194.0, "ZBL": 211.0}}, "Ta on Si": {"energy_in_the_laboratory_eV": 2233, "eV_Å²": {"r²SCAN": 1250.0, "ZBL": 1360.0}}}}, {"energy_eV": 1000, "area_Å²": {"r²SCAN": 1.24, "LDA": 1.23, "PBE0": 1.24, "ωB97M-V": 1.24, "Hartree–Fock": 1.24, "MP2": 1.24, "CCSD(T)": 1.24, "ZBL": 1.37, "Kr–C": 1.29, "Molière": 1.53}, "formulas'_errors_in_%_of_r²SCAN's_area": {"ZBL": 10.2, "Kr–C": 4.1, "Molière": 23.5}, "nuclear_stopping": {"Si on Ta": {"energy_in_the_laboratory_eV": 1155, "eV_Å²": {"r²SCAN": 333.0, "ZBL": 367.0}}, "Ta on Si": {"energy_in_the_laboratory_eV": 7443, "eV_Å²": {"r²SCAN": 2140.0, "ZBL": 2360.0}}}}, {"energy_eV": 3000, "area_Å²": {"r²SCAN": 0.631, "LDA": 0.629, "PBE0": 0.63, "ωB97M-V": 0.631, "Hartree–Fock": 0.631, "ZBL": 0.685, "Kr–C": 0.652, "Molière": 0.751}, "formulas'_errors_in_%_of_r²SCAN's_area": {"ZBL": 8.7, "Kr–C": 3.4, "Molière": 19.1}, "nuclear_stopping": {"Si on Ta": {"energy_in_the_laboratory_eV": 3466, "eV_Å²": {"r²SCAN": 508.0, "ZBL": 552.0}}, "Ta on Si": {"energy_in_the_laboratory_eV": 22329, "eV_Å²": {"r²SCAN": 3280.0, "ZBL": 3560.0}}}}]}, "electronic_states": {"about": "In r²SCAN. The screening is the energy as a share of the bare nuclei's repulsion. The spin is the excess of electrons with one spin over those with the other, or 2S. Where S² is well over S(S + 1), the determinant mixes several spin states, and its spin needn't be the true ground state's. Other methods' spins are given where their lowest configuration's differs. A dipole is positive if the second atom's end is. The next configuration's energy is over the lowest's, and is given only where one that was run lies within 1 eV. It has to differ in its numbers of σ, π, δ or φ electrons, or of doubly filled orbitals.", "values": [{"distance_Å": 0.25, "screening": 0.163, "electrons": "32 σ, 35 π, 16 δ, 4 φ", "spin": 1, "S²": 0.77, "highest_filled_level_eV": -4.38, "dipole_D": 2.36, "next_configuration_eV": 0.64, "starts_tried": 9}, {"distance_Å": 0.3, "screening": 0.124, "electrons": "32 σ, 35 π, 16 δ, 4 φ", "spin": 1, "S²": 0.77, "highest_filled_level_eV": -4.73, "dipole_D": 1.49, "starts_tried": 9}, {"distance_Å": 0.35, "screening": 0.0966, "electrons": "32 σ, 35 π, 16 δ, 4 φ", "spin": 1, "S²": 0.76, "highest_filled_level_eV": -5.1, "dipole_D": 0.82, "starts_tried": 6}, {"distance_Å": 0.4, "screening": 0.0767, "electrons": "31 σ, 36 π, 16 δ, 4 φ", "spin": 1, "S²": 0.75, "highest_filled_level_eV": -4.58, "dipole_D": 3.23, "next_configuration_eV": 0.27, "starts_tried": 11}, {"distance_Å": 0.45, "screening": 0.0615, "electrons": "31 σ, 36 π, 16 δ, 4 φ", "spin": 1, "S²": 0.75, "highest_filled_level_eV": -4.83, "dipole_D": 1.75, "starts_tried": 12}, {"distance_Å": 0.5, "screening": 0.0494, "electrons": "31 σ, 36 π, 16 δ, 4 φ", "spin": 1, "S²": 0.75, "highest_filled_level_eV": -4.31, "dipole_D": 3.04, "spin_in_other_methods": {"Hartree–Fock": 3}, "next_configuration_eV": 0.29, "starts_tried": 16}, {"distance_Å": 0.6, "screening": 0.0323, "electrons": "32 σ, 35 π, 16 δ, 4 φ", "spin": 1, "S²": 0.76, "highest_filled_level_eV": -4.05, "dipole_D": 4.04, "next_configuration_eV": 0.94, "starts_tried": 14}, {"distance_Å": 0.7, "screening": 0.0221, "electrons": "32 σ, 35 π, 16 δ, 4 φ", "spin": 1, "S²": 0.76, "highest_filled_level_eV": -4.1, "dipole_D": 3.94, "starts_tried": 15}, {"distance_Å": 0.8, "screening": 0.0157, "electrons": "32 σ, 35 π, 16 δ, 4 φ", "spin": 1, "S²": 0.76, "highest_filled_level_eV": -4.39, "dipole_D": 3.13, "next_configuration_eV": 0.57, "starts_tried": 15}, {"distance_Å": 0.9, "screening": 0.0113, "electrons": "32 σ, 36 π, 15 δ, 4 φ", "spin": 1, "S²": 0.76, "highest_filled_level_eV": -4.29, "dipole_D": 2.6, "starts_tried": 14}, {"distance_Å": 1.0, "screening": 0.00795, "electrons": "33 σ, 36 π, 14 δ, 4 φ", "spin": 3, "S²": 3.76, "highest_filled_level_eV": -4.23, "dipole_D": 1.91, "spin_in_other_methods": {"ωB97M-V": 1}, "next_configuration_eV": 0.28, "starts_tried": 19}, {"distance_Å": 1.1, "screening": 0.00551, "electrons": "33 σ, 36 π, 14 δ, 4 φ", "spin": 3, "S²": 3.76, "highest_filled_level_eV": -4.35, "dipole_D": 2.18, "starts_tried": 17}, {"distance_Å": 1.2, "screening": 0.0038, "electrons": "33 σ, 36 π, 14 δ, 4 φ", "spin": 3, "S²": 3.76, "highest_filled_level_eV": -4.2, "dipole_D": 2.35, "starts_tried": 41}, {"distance_Å": 1.3, "screening": 0.00261, "electrons": "33 σ, 36 π, 14 δ, 4 φ", "spin": 3, "S²": 3.76, "highest_filled_level_eV": -3.8, "dipole_D": 2.36, "next_configuration_eV": 0.23, "starts_tried": 43}, {"distance_Å": 1.4, "screening": 0.00178, "electrons": "34 σ, 36 π, 13 δ, 4 φ", "spin": 3, "S²": 3.77, "highest_filled_level_eV": -3.9, "dipole_D": -0.11, "spin_in_other_methods": {"LDA": 1, "ωB97M-V": 1, "CCSD(T)": 1}, "next_configuration_eV": 0.08, "starts_tried": 46}, {"distance_Å": 1.5, "screening": 0.00112, "electrons": "34 σ, 36 π, 13 δ, 4 φ", "spin": 3, "S²": 3.77, "highest_filled_level_eV": -4.34, "dipole_D": 0.52, "spin_in_other_methods": {"LDA": 1, "ωB97M-V": 1, "CCSD(T)": 1}, "next_configuration_eV": 0.22, "starts_tried": 46}, {"distance_Å": 1.6, "screening": 0.000631, "electrons": "34 σ, 36 π, 13 δ, 4 φ", "spin": 3, "S²": 3.77, "highest_filled_level_eV": -4.38, "dipole_D": 1.21, "spin_in_other_methods": {"LDA": 1, "ωB97M-V": 1, "MP2": 1, "CCSD(T)": 1}, "next_configuration_eV": 0.15, "starts_tried": 42}, {"distance_Å": 1.8, "screening": 1.3e-06, "electrons": "34 σ, 36 π, 13 δ, 4 φ", "spin": 3, "S²": 3.78, "highest_filled_level_eV": -4.28, "dipole_D": 2.21, "spin_in_other_methods": {"LDA": 1, "PBE0": 1, "ωB97M-V": 1, "MP2": 1, "CCSD(T)": 1}, "next_configuration_eV": 0.05, "starts_tried": 43}, {"distance_Å": 2.0, "screening": -0.000325, "electrons": "35 σ, 36 π, 12 δ, 4 φ", "spin": 1, "S²": 1.36, "highest_filled_level_eV": -5.14, "dipole_D": 2.14, "spin_in_other_methods": {"Hartree–Fock": 3}, "next_configuration_eV": 0.06, "starts_tried": 45}, {"distance_Å": 2.2, "screening": -0.000475, "electrons": "35 σ, 35 π, 13 δ, 4 φ", "spin": 3, "S²": 3.8, "highest_filled_level_eV": -4.82, "dipole_D": 2.83, "spin_in_other_methods": {"LDA": 1, "ωB97M-V": 1, "Hartree–Fock": 5, "MP2": 1, "CCSD(T)": 1}, "next_configuration_eV": 0.11, "starts_tried": 38}]}, "convergence_with_the_basis": [{"distance_Å": 0.4, "r²SCAN_eV": {"double_zeta": 2855.1, "triple_zeta": 2822.8, "quadruple_zeta": 2818.9}, "triple_over_quadruple_in_%": 0.1}, {"distance_Å": 0.8, "r²SCAN_eV": {"double_zeta": 294.3, "triple_zeta": 289.6, "quadruple_zeta": 288.8}, "triple_over_quadruple_in_%": 0.3}, {"distance_Å": 1.3, "r²SCAN_eV": {"double_zeta": 30.01, "triple_zeta": 29.55, "quadruple_zeta": 29.38}, "triple_over_quadruple_in_%": 0.6}, {"distance_Å": 1.6, "r²SCAN_eV": {"double_zeta": 5.99, "triple_zeta": 5.802, "quadruple_zeta": 5.744}, "triple_over_quadruple_in_%": 1.0}], "against_VASP": {"about": "How close VASP's PAW files can come. These are other runs than those above: r²SCAN without spin and with Fermi smearing of 0.3 eV, for the pair and its atoms, so that both codes treat spin and occupations alike. The values are free energies. VASP had its PBE-made files, a cubic box of 11 Å and the stated cutoff. Its error is against PySCF with all electrons, and includes those of its frozen cores, its overlapping spheres, its cutoff and its box, and that of PySCF's basis. The box's reached 3.5% in tests with Cs, at 3 eV. VASP's error is given as a percentage only where the all-electron repulsion is over 3 eV. A null is a run that didn't converge or finish, as VASP's may not where its spheres overlap far.", "values": [{"distance_Å": 0.9, "all_electrons_eV": 183.1, "VASP_eV": {"Si and Ta at 400 eV": 64.68, "Si and Ta_pv at 400 eV": 95.31, "Si_sv_GW and Ta_sv_GW at 900 eV": 194.2}, "error_in_%": {"Si and Ta at 400 eV": -64.7, "Si and Ta_pv at 400 eV": -47.9, "Si_sv_GW and Ta_sv_GW at 900 eV": 6.1}}, {"distance_Å": 1.0, "all_electrons_eV": 116.0, "VASP_eV": {"Si and Ta at 400 eV": 47.91, "Si and Ta_pv at 400 eV": 68.29, "Si_sv_GW and Ta_sv_GW at 900 eV": 119.2}, "error_in_%": {"Si and Ta at 400 eV": -58.7, "Si and Ta_pv at 400 eV": -41.1, "Si_sv_GW and Ta_sv_GW at 900 eV": 2.8}}, {"distance_Å": 1.1, "all_electrons_eV": 73.19, "VASP_eV": {"Si and Ta at 400 eV": 35.43, "Si and Ta_pv at 400 eV": 48.91, "Si_sv_GW and Ta_sv_GW at 900 eV": 73.96}, "error_in_%": {"Si and Ta at 400 eV": -51.6, "Si and Ta_pv at 400 eV": -33.2, "Si_sv_GW and Ta_sv_GW at 900 eV": 1.1}}, {"distance_Å": 1.2, "all_electrons_eV": 46.13, "VASP_eV": {"Si and Ta at 400 eV": 26.09, "Si and Ta_pv at 400 eV": 34.64, "Si_sv_GW and Ta_sv_GW at 900 eV": 46.48}, "error_in_%": {"Si and Ta at 400 eV": -43.4, "Si and Ta_pv at 400 eV": -24.9, "Si_sv_GW and Ta_sv_GW at 900 eV": 0.8}}, {"distance_Å": 1.3, "all_electrons_eV": 28.97, "VASP_eV": {"Si and Ta at 400 eV": 18.9, "Si and Ta_pv at 400 eV": 23.97, "Si_sv_GW and Ta_sv_GW at 900 eV": 29.38}, "error_in_%": {"Si and Ta at 400 eV": -34.8, "Si and Ta_pv at 400 eV": -17.3, "Si_sv_GW and Ta_sv_GW at 900 eV": 1.4}}, {"distance_Å": 1.4, "all_electrons_eV": 17.87, "VASP_eV": {"Si and Ta at 400 eV": 13.12, "Si and Ta_pv at 400 eV": 15.92, "Si_sv_GW and Ta_sv_GW at 900 eV": 18.28}, "error_in_%": {"Si and Ta at 400 eV": -26.6, "Si and Ta_pv at 400 eV": -10.9, "Si_sv_GW and Ta_sv_GW at 900 eV": 2.3}}, {"distance_Å": 1.5, "all_electrons_eV": 10.41, "VASP_eV": {"Si and Ta at 400 eV": 8.325, "Si and Ta_pv at 400 eV": 9.781, "Si_sv_GW and Ta_sv_GW at 900 eV": 10.7}, "error_in_%": {"Si and Ta at 400 eV": -20.0, "Si and Ta_pv at 400 eV": -6.0, "Si_sv_GW and Ta_sv_GW at 900 eV": 2.8}}, {"distance_Å": 1.6, "all_electrons_eV": 5.217, "VASP_eV": {"Si and Ta at 400 eV": 4.361, "Si and Ta_pv at 400 eV": 5.096, "Si_sv_GW and Ta_sv_GW at 900 eV": 5.376}, "error_in_%": {"Si and Ta at 400 eV": -16.4, "Si and Ta_pv at 400 eV": -2.3, "Si_sv_GW and Ta_sv_GW at 900 eV": 3.0}}, {"distance_Å": 1.8, "all_electrons_eV": -0.853, "VASP_eV": {"Si and Ta at 400 eV": -0.983, "Si and Ta_pv at 400 eV": -0.8, "Si_sv_GW and Ta_sv_GW at 900 eV": -0.807}}, {"distance_Å": 2.0, "all_electrons_eV": -3.446, "VASP_eV": {"Si and Ta at 400 eV": -3.447, "Si and Ta_pv at 400 eV": -3.402, "Si_sv_GW and Ta_sv_GW at 900 eV": -3.42}}, {"distance_Å": 2.2, "all_electrons_eV": -4.23, "VASP_eV": {"Si and Ta at 400 eV": -4.201, "Si and Ta_pv at 400 eV": -4.193, "Si_sv_GW and Ta_sv_GW at 900 eV": -4.211}}]}, "notes_on_the_results": {"doubts": ["At 1.4, 1.8 Å a coupled-cluster amplitude is over 0.25, so one determinant describes the pair poorly, and MP2 and CCSD(T) are less sure there."]}, "run_times": ["a free atom's levels in PySCF, in r²SCAN and then Hartree–Fock, to choose its frozen core, 2 runs (1 atoms): 2 to 37 s each on 16 vCPUs (AMD EPYC).", "all-electron runs of a free atom in PySCF: a search of its configurations in r²SCAN, and then LDA, PBE0, ωB97M-V, Hartree–Fock, MP2 and CCSD(T), 2 runs (1 atoms): 9 to 388 s each on 16 vCPUs (AMD EPYC, Intel Xeon).", "all-electron runs of the pair at each distance in PySCF: a search of its configurations in r²SCAN, and then LDA, PBE0, ωB97M-V, Hartree–Fock, MP2 and CCSD(T) (2 atoms): 8,512 s on 32 vCPUs (AMD EPYC).", "a search of the pair's configurations, in all-electron Hartree–Fock in PySCF (2 atoms): 3,997 s on 16 vCPUs (Intel Xeon).", "all-electron runs of a free atom in PySCF, from each high-spin filling of its s and d orbitals: r²SCAN, LDA, PBE0, ωB97M-V, Hartree–Fock, MP2 and CCSD(T) (1 atoms): 281 s on 16 vCPUs (Intel Xeon).", "all-electron r²SCAN single points without spin in PySCF, of the pair and its atoms (2 atoms): 163 s on 16 vCPUs (AMD EPYC)."]}